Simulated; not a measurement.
{"formula": "LiCuCO3", "space_group": "Ibca", "property": "electric field gradients and quadrupole couplings", "method": {"name": "r²SCAN", "program": "dft", "known_error": "In our tests on 74 crystals, 83 quadrupole couplings of various elements lay typically 10% from the measured ones, and within 25% four times in five, though small ones can be far off."}, "notes": ["The gradients are for atoms at rest. Vzz is the tensor's principal value of largest size. A coupling is the size of eQVzz/h, for the isotope's tabulated quadrupole moment Q (Stone, IAEA, INDC(NDS)-0833, 2021). A site's number counts its element's sites in the structure's order.", "The remaining notes are on the crystal's structure and ground state.", "r²SCAN binds monovalent Cu in oxides too weakly against divalent Cu and the metal, by about 0.1 eV for each Cu atom in our test against measurement. So it makes Cu₂O unstable against CuO and Cu, though the real one is stable.", "r²SCAN puts Cu's and Ag's filled d levels too high, so such a compound's gap is typically 0.8 to 1.5 eV too narrow, and can close."], "caution": "Some of these results are doubtful; see the notes after them.", "structure": {"cell": {"a": 5.44, "b": 5.627, "c": 16.625}, "sites": [["Li", "8c", 0.2456, 0, 0.25], ["Cu", "8d", 0.25, 0.1363, 0], ["C", "8e", 0, 0.25, 0.1422], ["O", "8e", 0, 0.25, 0.2207], ["O", "16f", 0.1674, 0.1289, 0.1075]], "relaxed_in": "r²SCAN", "starting_structure": "a calculated one from the Materials Project"}, "values": {"sites": {"Li": {"Vzz_1e21_V_per_m2": 0.24, "asymmetry": 0.39, "isotope": "7Li", "quadrupole_coupling_size_MHz": 0.232, "highest_NQR_line_MHz": 0.119}, "Cu": {"Vzz_1e21_V_per_m2": -7.54, "asymmetry": 0.05, "Vzz_axis": "towards a neighbouring O", "isotope": "63Cu", "quadrupole_coupling_size_MHz": 40.1, "highest_NQR_line_MHz": 20.1}, "C": {"Vzz_1e21_V_per_m2": 2.62, "asymmetry": 0.02}, "O1": {"Vzz_1e21_V_per_m2": 12.9, "asymmetry": 0.8, "isotope": "17O", "quadrupole_coupling_size_MHz": 8.01, "highest_NQR_line_MHz": 2.19}, "O2": {"Vzz_1e21_V_per_m2": 12.2, "asymmetry": 0.46, "isotope": "17O", "quadrupole_coupling_size_MHz": 7.55, "highest_NQR_line_MHz": 2.18}}}, "ground_state": {"method": "r²SCAN", "program": "dft", "energy_above_hull_meV_per_atom": 56, "magnetic_order": "none"}, "notes_on_the_results": {"notes": ["Among the atoms of Cu, Vzz lies along 2 different directions.", "By Löwdin's projections, Cu's d orbitals hold 9.68 electrons, and dxy + dx²−y² − (dxz + dyz)/2 − dz² is +0.28, with z along the axis of Vzz. These counts move charge from anions to cations, so they compare only between sites with like neighbours, and to about 0.03 electron. A positive imbalance makes Vzz more positive, but uneven p orbitals, which aren't counted, often outweigh it.", "Where the asymmetry is near 1, Vzz's sign and axis say little.", "The remaining notes are on the crystal's structure and ground state.", "Another structure of this formula, one from the Materials Project in space group P2_1/c, lies 21 meV per atom below the crystal."]}, "run_times": {"this_property": ["r²SCAN single point with electric field gradients (24 atoms, 147 k-points): 23 s on 4 vCPUs (Intel Xeon).", "r²SCAN single point (24 atoms, 147 k-points): 31 s on 4 vCPUs (Intel Xeon).", "Together these used 3.6 vCPU-minutes."]}}